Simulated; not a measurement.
{"formula": "Sc5Ru", "space_group": "C2/m", "property": "magnetic ground state among collinear orders", "method": {"name": "r²SCAN", "program": "dft", "known_error": "On metals with no moment on V to Ni or in an f shell in our tests, it told rightly whether a magnet has a net moment or is an antiferromagnet in 4 of 7, gave moments to 7 of 18 that have no magnetic order, and made weak magnets' moments several times too large. Its competing phases and elements may have used one too. Put on one zero, their energies agreed within 0.13 meV per atom in nine of ten, but about one magnetic run in fifty ended in another state."}, "notes": ["The moments are spins alone, and a site's is that within a sphere whose radius is about 0.4 of its atom's shortest bond.", "A label such as Sc1 counts that element's sites, in the structure's order.", "r²SCAN can give a metal moments that are too large, or that the real one lacks, and can choose the wrong order."], "caution": "Some of these results are doubtful; see the notes after them.", "values": {"magnetic_order": "antiferromagnetic", "kind_of_order_is_decided_in_this_method": true, "net_moment_μB_per_formula_unit": 0.0, "site_moments_μB": {"Sc1": [0.6, -0.6], "Sc2": [0.07, -0.07], "Sc3": [0.15, -0.15]}, "list_of_orders": [{"order": "spins opposed in all of the Sc3–Sc3 pairs at 3.12 Å and all of the Sc1–Sc1 pairs at 5.84 Å", "energy_meV_per_magnetic_atom": -29}, {"order": "spins opposed in all of the Sc3–Sc3 pairs at 3.12 Å and all of the Sc2–Sc2 pairs at 4.65 Å", "energy_meV_per_magnetic_atom": -24}, {"order": "spins opposed in none of the Sc1–Sc2 pairs at 3.51 Å, all of the Sc2–Sc2 pairs at 4.65 Å and none of the Sc1–Sc1 pairs at 5.84 Å", "energy_meV_per_magnetic_atom": -16.0}, {"order": "parallel spins", "energy_meV_per_magnetic_atom": 0}]}, "structure": {"cell": {"a": 11.196, "b": 3.312, "c": 7.728, "beta": 111.51}, "sites": [["Sc", "2a", 0, 0, 0], ["Sc", "4i", 0.3355, 0, 0.2106], ["Sc", "4i", 0.3651, 0, 0.6309], ["Ru", "2c", 0, 0, 0.5]], "relaxed_in": "r²SCAN", "starting_structure": "a calculated one from the Alexandria database"}, "ground_state": {"method": "r²SCAN", "program": "dft", "energy_above_hull_meV_per_atom": 33}, "notes_on_the_results": {"notes": ["By their coarse meshes of k-points, the list's energies can be several meV off.", "Spins are parallel out to 3.31 Å, and opposed in all of the Sc1–Sc1 pairs at 5.84 Å and in none at 6.62 Å. The spins form alternating (100) layers, 5.2 Å apart.", "This is the lowest state found from 14 collinear starts. The list's distances and energies, per magnetic atom, are from rougher runs with fewer k-points, on the structure relaxed from parallel spins. The order that ends lowest has all of Sc1–Sc1 at 5.84 Å opposed. With the two compared states relaxed and with the full k-points, this state lies 17.7 meV per magnetic atom below the state whose large Sc spins are parallel. The list leaves out further states, from −4.4 up. The atoms that count as magnetic here are 1/5 of the Sc."]}}